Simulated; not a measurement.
{"formula": "LaY3Ga4", "space_group": "P4/mmm", "property": "electric field gradients and quadrupole couplings", "method": {"name": "r²SCAN", "program": "dft", "known_error": "In our tests on 74 crystals, 83 quadrupole couplings of various elements lay typically 10% from the measured ones, and within 25% four times in five, though small ones can be far off."}, "notes": ["The gradients are for atoms at rest. Vzz is the tensor's principal value of largest size. A coupling is the size of eQVzz/h, for the isotope's tabulated quadrupole moment Q (Stone, IAEA, INDC(NDS)-0833, 2021). A site's number counts its element's sites in the structure's order."], "caution": "Some of these results are doubtful; see the notes after them.", "structure": {"cell": {"a": 5.126, "c": 7.228}, "sites": [["La", "1a", 0, 0, 0], ["Y", "1b", 0, 0, 0.5], ["Y", "1c", 0.5, 0.5, 0], ["Y", "1d", 0.5, 0.5, 0.5], ["Ga", "4i", 0, 0.5, 0.2625]], "relaxed_in": "r²SCAN", "starting_structure": "a calculated one from the Alexandria database"}, "values": {"sites": {"La": {"Vzz_1e21_V_per_m2": -1.88, "asymmetry": 0.0, "isotope": "139La", "quadrupole_coupling_size_MHz": 9.38, "highest_NQR_line_MHz": 2.01}, "Y1": {"Vzz_1e21_V_per_m2": 1.06, "asymmetry": 0.0}, "Y2": {"Vzz_1e21_V_per_m2": -1.13, "asymmetry": 0.0}, "Y3": {"Vzz_1e21_V_per_m2": 1.4, "asymmetry": 0.0}, "Ga": {"Vzz_1e21_V_per_m2": -0.43, "asymmetry": 0.65, "Vzz_axis": "at right angles to c", "isotope": "69Ga", "quadrupole_coupling_size_MHz": 1.78, "highest_NQR_line_MHz": 0.951}}}, "ground_state": {"method": "r²SCAN", "program": "dft", "energy_above_hull_meV_per_atom": 115, "magnetic_order": "none"}, "notes_on_the_results": {"notes": ["At Ga, a coarser mesh of k-points changes the gradient by 7%.", "By Löwdin's projections, Ga's p orbital along the axis of Vzz holds 0.75 electrons, and the two across it 0.76 each on average. These counts move charge from anions to cations, so they compare only between sites with like neighbours, and to about 0.03 electron. In our tests an imbalance of under 0.2 electron followed the gradient poorly.", "At La, Y1, Y2 and Y3, a coarser mesh of k-points may change the gradient by up to a quarter, or by 0.04 × 10²¹ V/m² where it is small."]}, "run_times": {"this_property": ["r²SCAN single point with electric field gradients (8 atoms, 2,048 k-points): 13 s on 16 vCPUs (AMD EPYC).", "r²SCAN single point with electric field gradients (8 atoms, 972 k-points): 23 s on 4 vCPUs (AMD EPYC).", "r²SCAN single point (8 atoms, 490 k-points): 20 s on 4 vCPUs (AMD EPYC).", "Together these used 6.3 vCPU-minutes."]}}